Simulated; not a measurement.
{"formula": "Nd7AsBr12", "space_group": "R-3", "property": "relaxed structure and formation energy", "method": {"name": "r²SCAN+rVV10", "program": "our DFT code"}, "notes": ["A learned potential took the relaxation's first steps, and DFT finished it. No distortion of lower symmetry was looked for, except any that an order of spins or orbitals brings, so the crystal may be unstable against one.", "The hull is built from a list of measured and predicted phases of these elements, in the same method. Most of those were relaxed by a learned potential and then loosely by DFT, which in a few left the potential's cell as it was.", "A label such as Nd1 counts that element's sites, in the structure's order.", "Our list of phases has no other structure of this formula, so none was compared.", "Nd is calculated as trivalent, with its 4f electrons held in the core, so their moment and levels are left out. Its PAW file is pslibrary's, regenerated with an added f projector that was set by agreement with VASP."], "caution": "Some of these results are doubtful; see the notes after them.", "values": {"formation_energy_eV_per_atom": -1.963, "energy_above_hull_meV_per_atom": 16, "band_gap_eV": 0.0, "states_at_fermi_level_per_eV_per_atom": 0.17, "unenhanced_sommerfeld_coefficient_mJ_per_K2_per_mol_of_atoms": 0.41, "density_g_per_cm3": 5.23, "volume_Å3_per_atom": 32.47, "magnetic_order_without_4f_moments": "none", "dimensions_of_bonding": 3, "is_polar": false, "nearest_neighbours_Å": {"Nd–As": 2.78, "Nd–Br": 2.95}, "neighbours": {"Nd1": "6 Br at 2.95 Å [NdBr₆ octahedron, angles 86 to 94°]", "Nd2": "1 As at 2.78 Å and 5 Br at 2.95 to 3.05 Å [NdAsBr₅ octahedron, angles 85 to 94°]", "As": "6 Nd at 2.78 Å", "Br1": "3 Nd (1 at 2.95, 1 at 2.98 and 1 at 3.05 Å)", "Br2": "3 Nd (1 at 2.95, 1 at 3.01 and 1 at 3.03 Å)"}, "shortest_distances_of_other_pairs_Å": {"Nd–Nd": 3.91}, "lowest_mixture_of_other_formulas": [{"formula": "Nd2Br5", "space_group": "P2_1/m", "share_of_atoms": 0.35, "formation_energy_eV_per_atom": -2.107, "structure_is_by_analogy": true}, {"formula": "Nd3AsBr3", "space_group": "I4_132", "share_of_atoms": 0.35, "formation_energy_eV_per_atom": -1.853, "structure_is_by_analogy": true}, {"formula": "NdBr2", "space_group": "P6_3/mmc", "share_of_atoms": 0.3, "formation_energy_eV_per_atom": -1.977, "structure_is_by_analogy": true}], "energy_above_that_mixture_meV_per_atom": 16}, "structure": {"cell": {"a": 14.993, "c": 10.007}, "sites": [["Nd", "3a", 0, 0, 0], ["Nd", "18f", 0.0493, 0.1709, 0.3417], ["As", "3b", 0, 0, 0.5], ["Br", "18f", 0.0221, 0.5902, 0.1684], ["Br", "18f", 0.0529, 0.1861, 0.8423]], "relaxed_in": "r²SCAN+rVV10", "before_relaxation": {"source": "a calculated one from the Alexandria database", "space_group": "R-3", "cell": {"a": 15.336, "c": 10.167}, "sites": [["Nd", "3a", 0, 0, 0], ["Nd", "18f", 0.0462, 0.1684, 0.3441], ["As", "3b", 0, 0, 0.5], ["Br", "18f", 0.0244, 0.5867, 0.1644], ["Br", "18f", 0.0492, 0.18, 0.8395]]}}, "notes_on_the_results": {"notes": ["The states at the Fermi level are averaged over about 0.1 eV. Its bands overlap so little that this average may be what gives it most of them, so they and the Sommerfeld coefficient are only rough.", "Through its 6 Br, Nd1 shares edges with 6 Nd. Through its 1 As and 5 Br, Nd2 shares edges with 6 Nd, and corners with 3 Nd (Nd–As/Br–Nd 175 to 180°).", "The formation energy is relative to double hcp Nd, grey As and solid Br₂.", "The relaxed crystal is itself among the listed phases, one from Alexandria.", "Holding 4f in the core leaves false steps in formation energy from one lanthanide to the next. The energy above the hull mostly cancels these steps. A frozen 4f shell overstates the lanthanides' contraction. Nd is really divalent in salts such as its diiodide, but is held trivalent here. This crystal's salt-forming anions can't take three electrons from each Nd, so it may really hold Nd²⁺, with another gap, volume and energy, or lie above a mixture that does.", "No lower state came from starting with parallel spins.", "It has no gap, as the valence and conduction bands overlap, by at least 0.03 eV."], "on_the_method": {"known_error": "On compounds with a large volume per atom in our tests, it missed measured formation enthalpies by 0.06 eV per atom and volumes by 1.7% on average. Its competing phases and elements may have used any of our builds. Put on one zero, their energies agreed within 0.13 meV per atom in nine of ten, but about one magnetic run in fifty ended in another state."}}, "run_times": {"relaxation_and_ground_state": ["The learned potential PET-OMat, first guess at the structure, which DFT may not use (20 atoms): 11 s on 4 vCPUs (Intel Xeon).", "Our DFT code, r²SCAN+rVV10 single point, 5 runs (20 atoms): from 10 s (28 k-points, spin-polarised, light settings) to 17 s (162 k-points) on 16 vCPUs (Intel Xeon), summing to 66 s.", "Our DFT code, r²SCAN+rVV10 single point (20 atoms, 28 k-points, light settings): 17 s on 4 vCPUs (Intel Xeon).", "Our DFT code, r²SCAN+rVV10 relaxation (20 atoms, 3×3×3 k-mesh, 6 steps): 20 s on 16 vCPUs (Intel Xeon).", "Our DFT code, r²SCAN+rVV10 single point with band energies, 3 runs (20 atoms, 80 k-points): from 16 s (bands at 19 k-points) to 30 s (bands at 86 k-points) on 16 vCPUs (Intel Xeon), summing to 65 s.", "Together these used 42 vCPU-minutes."]}}